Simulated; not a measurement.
{"formula": "Mn23B3C3", "space_group": "R3m", "property": "relaxed structure and formation energy", "method": {"name": "r²SCAN", "program": "dft", "known_error": "On magnetic metals in our tests, it missed measured formation enthalpies by 0.08 eV per atom and volumes by 2% on average. Its competing phases and elements may have used any of our builds. Put on one zero, their energies agreed within 0.13 meV per atom in nine of ten, but about one magnetic run in fifty ended in another state."}, "notes": ["A learned potential took the relaxation's first steps, and DFT finished it. No distortion of lower symmetry was looked for, except any that an order of spins or orbitals brings, so the crystal may be unstable against one.", "The hull is built from a list of measured and predicted phases of these elements, in the same method. Most of those were relaxed by a learned potential and then loosely by DFT, which in a few left the potential's cell as it was.", "In our tests the cohesive energies of 22 transition metals missed by 0.4 eV per atom on average, and a compound carries its elements' errors in proportion.", "The states at the Fermi level are averaged over about 0.1 eV.", "A label such as Mn1 counts that element's sites, in the structure's order.", "Our list of phases has no other structure of this formula, so none was compared.", "r²SCAN can give a metal moments that are too large, or that the real one lacks, and can choose the wrong order.", "r²SCAN's large moments on Mn made several metals' volumes over 5% too large in our tests."], "caution": "Some of these results are doubtful; see the notes after them.", "values": {"formation_energy_eV_per_atom": -0.07, "energy_above_hull_meV_per_atom": 66, "cohesive_energy_eV_per_atom": 4.06, "band_gap_eV": 0.0, "states_at_fermi_level_per_eV_per_atom": 0.59, "unenhanced_sommerfeld_coefficient_mJ_per_K2_per_mol_of_atoms": 1.4, "density_g_per_cm3": 7.04, "volume_Å3_per_atom": 10.84, "magnetic_order": "ferrimagnetic", "kind_of_order_is_decided_in_this_method": true, "net_moment_μB_per_formula_unit": 4.0, "dimensions_of_bonding": 3, "is_polar": true, "nearest_neighbours_Å": {"Mn–C": 2.03, "Mn–B": 2.12, "Mn–Mn": 2.4}, "neighbours": {"Mn1 and Mn4": "16 Mn (4 at 2.47 to 2.50 and 12 at 2.87 to 3.01 Å)", "Mn2": "3 C at 2.12 Å and 10 Mn (4 at 2.50 and 6 at 2.66 Å)", "Mn3": "3 B at 2.17 Å and 10 Mn (1 at 2.48, 3 at 2.57 and 6 at 2.70 Å)", "Mn5": "12 Mn (3 at 2.54, 6 at 2.61 and 3 at 2.66 Å)", "Mn6": "2 B at 2.18 Å (151° apart) and 12 Mn at 2.40 to 2.93 Å", "Mn7": "2 C at 2.07 Å, 1 B at 2.12 Å and 10 Mn at 2.49 to 2.70 Å", "Mn8": "1 C at 2.03 Å, 2 B at 2.14 Å and 10 Mn at 2.47 to 2.70 Å", "Mn9": "2 C at 2.19 Å and 12 Mn at 2.40 to 2.95 Å", "Mn10": "1 C at 2.20 Å, 1 B at 2.20 Å and 12 Mn at 2.45 to 3.01 Å", "B": "8 Mn at 2.12 to 2.20 Å [BMn₈ square antiprism]", "C": "8 Mn at 2.03 to 2.20 Å [CMn₈ square antiprism]"}, "lowest_mixture_of_other_formulas": [{"formula": "Mn4C", "space_group": "Pm-3m", "share_of_atoms": 0.517, "formation_energy_eV_per_atom": -0.076, "structure_is_from": "our own calculations"}, {"formula": "Mn", "share_of_atoms": 0.276}, {"formula": "MnB", "space_group": "Pnma", "share_of_atoms": 0.207, "formation_energy_eV_per_atom": -0.468, "structure_is_from": "the Materials Project"}], "energy_above_that_mixture_meV_per_atom": 66}, "structure": {"cell": {"a": 7.661, "c": 18.548}, "sites": [["Mn", "3a", 0, 0, 0], ["Mn", "3a", 0, 0, 0.1348], ["Mn", "3a", 0, 0, 0.3728], ["Mn", "3a", 0, 0, 0.5063], ["Mn", "3a", 0, 0, 0.7452], ["Mn", "9b", 0.1168, 0.8832, 0.6364], ["Mn", "9b", 0.1541, 0.8459, 0.212], ["Mn", "9b", 0.1765, 0.8235, 0.9579], ["Mn", "9b", 0.2198, 0.7802, 0.53], ["Mn", "18c", 0.0048, 0.3292, 0.0866], ["B", "9b", 0.1498, 0.8502, 0.3262], ["C", "9b", 0.188, 0.812, 0.8487]], "relaxed_in": "r²SCAN", "before_relaxation": {"source": "a calculated one from the Materials Project", "space_group": "R3m", "cell": {"a": 7.408, "c": 18.072}, "sites": [["Mn", "3a", 0, 0, 0], ["Mn", "3a", 0, 0, 0.1312], ["Mn", "3a", 0, 0, 0.3695], ["Mn", "3a", 0, 0, 0.5001], ["Mn", "3a", 0, 0, 0.7414], ["Mn", "9b", 0.1149, 0.8851, 0.6322], ["Mn", "9b", 0.1572, 0.8428, 0.2082], ["Mn", "9b", 0.1741, 0.8259, 0.9543], ["Mn", "9b", 0.221, 0.779, 0.5263], ["Mn", "18c", 0.0052, 0.3282, 0.083], ["B", "9b", 0.1512, 0.8488, 0.3253], ["C", "9b", 0.1844, 0.8156, 0.8417]]}}, "notes_on_the_results": {"notes": ["Through their 1 to 3 C, Mn2 and Mn7 to Mn10 each share edges with 0 to 3 Mn, and corners with 7 to 15 Mn (Mn–C–Mn 71 to 146°). That count leaves out B.", "The formation energy is relative to antiferromagnetic δ-Mn (lower in r²SCAN than its usual form), α-rhombohedral B and graphite.", "A non-collinear magnetic order, of which none was calculated, is likely to be lower.", "In its magnetic order, a distortion strains the crystal by up to 0.8% and shifts atoms by up to 0.09 Å, which is averaged out in the structure that is given."]}, "run_times": {"relaxation_and_ground_state": ["The learned potential PET-OMat, first guess at the structure, which DFT may not use (29 atoms): 9 s on 4 vCPUs (Intel Xeon).", "r²SCAN single point, with its SCF unconverged (29 atoms, 3×3×3 k-mesh, spin-polarised): 20 min on 4 vCPUs (AMD EPYC 7R43).", "r²SCAN single point, 2 runs (29 atoms, spin-polarised): 4.0 min (3×3×3 k-mesh) and 23 min (5×5×5 k-mesh, light settings) on 16 vCPUs (Intel Xeon).", "r²SCAN relaxation (29 atoms, 5×5×5 k-mesh, spin-polarised, 10 steps): 25 min on 4 vCPUs (AMD EPYC 7R43).", "r²SCAN relaxation (29 atoms, 7×7×7 k-mesh, spin-polarised, 10 steps): 13 s on one H100 GPU.", "r²SCAN relaxation, 8 runs (spin-polarised): from 2.6 min (29 atoms, 5×5×5 k-mesh, 11 steps) to 13 min (58 atoms, 64 k-points, 7 steps) on 16 vCPUs (Intel Xeon), summing to 51 min.", "r²SCAN single point, 84 runs (spin-polarised): from 15 s (29 atoms, 98 k-points, light settings) to 9.0 min (58 atoms, 200 k-points) on 16 vCPUs, summing to 2.3 h.", "r²SCAN single point (29 atoms, 7×7×7 k-mesh, spin-polarised): 5 s on one H100 GPU.", "r²SCAN single point with band energies, 2 runs (29 atoms, 400 k-points, spin-polarised): 9.1 min (bands at 211 k-points) and 13 min (bands at 210 k-points) on 16 vCPUs (Intel Xeon).", "Together these used 66 vCPU-hours and 18 s of an H100."]}}